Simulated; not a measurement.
{"formula": "CsAgF3", "space_group": "I4/mcm", "property": "band gap and magnetic moments under pressure", "method": {"name": "r²SCAN, from cells of slightly less and more volume with the shape and atoms relaxed, at 0 K", "program": "dft", "known_error": "In our tests of r²SCAN on nine mostly stiff crystals without moments, the gap's dE/d ln V was on average 1.0 eV from the measured one and its dE/dP 7 meV per GPa, though a soft crystal's error per GPa can be many times that, and those tests say nothing of a magnet's slopes."}, "notes": ["The remaining notes are on the crystal's structure and ground state.", "r²SCAN can choose the wrong magnetic order, or give one to a crystal that really has none."], "caution": "The crystal's structure or ground state is in some doubt; see the notes after the results.", "structure": {"cell": {"a": 6.451, "c": 8.585}, "sites": [["Cs", "4a", 0, 0, 0.25], ["Ag", "4d", 0, 0.5, 0], ["F", "4b", 0, 0.5, 0.25], ["F", "8h", 0.2279, 0.7279, 0]], "relaxed_in": "r²SCAN", "starting_structure": "a measured one from the Crystallography Open Database"}, "values": {"gap_slope_with_pressure_meV_per_GPa": -78.0, "gap_slope_with_log_volume_eV": 3.28, "least_direct_gap_slope_with_log_volume_eV": 2.86, "log_moment_slope_with_log_volume": 0.18, "hydrostatic_bulk_modulus_GPa": 42.0}, "ground_state": {"method": "r²SCAN", "program": "dft", "energy_above_hull_meV_per_atom": 0, "band_gap_eV": 0.22, "magnetic_order": "antiferromagnetic"}, "notes_on_the_results": {"notes": ["With 1% less and more volume (steps of 0.01 in ln V), and the shape and atoms relaxed, in the same magnetic order, the pressure changes by +0.44 and −0.40 GPa, which is a bulk modulus of 42.0 GPa. Each 1% of volume changes a by 0.46% and c by 0.09%.", "The r²SCAN gap changes by −34 meV when squeezed and by +32 meV when stretched, so dE/d ln V is 3.28 eV and dE/dP is −78.0 meV per GPa.", "The least direct gap changes by −30 meV when squeezed and by +28 meV when stretched, so its dE/d ln V is 2.86 eV and its dE/dP is −68.0 meV per GPa.", "The integral of the spin density's size, which is 0.15 μB per atom, changes by −0.21% when squeezed and by +0.15% when stretched, so d ln m/d ln V is 0.18.", "The remaining notes are on the crystal's structure and ground state.", "Without a U, the gap in r²SCAN of a compound with moments on an open d shell can be several times too narrow."]}, "run_times": {"this_property": ["r²SCAN relaxation in a fixed cell, 5 runs (20 atoms, 96 k-points, spin-polarised): from 12 s (1 step) to 21 s (3 steps) on 16 vCPUs (AMD EPYC), summing to 83 s.", "r²SCAN single point with band energies, 3 runs (20 atoms, 96 k-points, bands at 64 k-points, spin-polarised): 23 to 31 s each on 16 vCPUs (AMD EPYC), summing to 80 s.", "Together these used 43 vCPU-minutes."]}}